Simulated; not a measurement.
{"formula": "BaSrSb2", "space_group": "P-62m", "property": "band gap under pressure", "method": {"name": "r²SCAN+rVV10, from cells of slightly less and more volume with the shape and atoms relaxed, at 0 K", "program": "dft", "known_error": "In our tests of r²SCAN on nine mostly stiff crystals without moments, the gap's dE/d ln V was on average 1.0 eV from the measured one and its dE/dP 7 meV per GPa, though a soft crystal's error per GPa can be many times that."}, "notes": ["The slopes leave out spin–orbit coupling, which can change them.", "The remaining notes are on the crystal's structure and ground state.", "With spin–orbit coupling a gap in r²SCAN+rVV10 is usually too narrow, so it needn't be nearer the real one than the gap without."], "caution": "Some of these results are doubtful; see the notes after them.", "values": {"gap_slope_with_pressure_meV_per_GPa": -2.8, "gap_slope_with_log_volume_eV": 0.1, "least_direct_gap_slope_with_log_volume_eV": 0.23, "hydrostatic_bulk_modulus_GPa": 33.7}, "structure": {"cell": {"a": 9.018, "c": 6.819}, "sites": [["Ba", "3f", 0.3526, 0, 0], ["Sr", "3g", 0.6843, 0, 0.5], ["Sb", "2e", 0, 0, 0.2154], ["Sb", "4h", "1/3", "2/3", 0.2887]], "relaxed_in": "r²SCAN+rVV10", "starting_structure": "a calculated one from the Open Quantum Materials Database"}, "ground_state": {"method": "r²SCAN+rVV10", "program": "dft", "energy_above_hull_meV_per_atom": 14, "band_gap_eV": 0.34, "band_gap_with_spin_orbit_eV": 0.17, "magnetic_order": "none"}, "notes_on_the_results": {"notes": ["With 1% less and more volume (steps of 0.01 in ln V), and the shape and atoms relaxed, the pressure changes by +0.34 and −0.33 GPa, which is a bulk modulus of 33.7 GPa. Each 1% of volume changes a by 0.32% and c by 0.36%.", "The r²SCAN+rVV10 gap changes by −1 meV when squeezed and by +1 meV when stretched, so dE/d ln V is 0.10 eV and dE/dP is −2.8 meV per GPa.", "The least direct gap changes by −2 meV when squeezed and by +2 meV when stretched, so its dE/d ln V is 0.23 eV and its dE/dP is −6.8 meV per GPa.", "A slope of under 1 eV in the volume is within the method's error, so even its sign is unsure.", "The remaining notes are on the crystal's structure and ground state.", "In r²SCAN+rVV10, a gap as narrow as this crystal's is often half the real one, or less."]}, "run_times": {"this_property": ["r²SCAN+rVV10 relaxation in a fixed cell, 5 runs (12 atoms, 96 k-points): from 11 s (1 step) to 22 s (4 steps) on 16 vCPUs (AMD EPYC), summing to 79 s.", "r²SCAN+rVV10 single point with band energies, 3 runs (12 atoms, 80 k-points, bands at 29 k-points): 12 to 16 s each on 16 vCPUs (AMD EPYC), summing to 41 s.", "Together these used 32 vCPU-minutes."]}}